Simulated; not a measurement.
{"step": "AlF2I* → AlFI* + F*", "face": "D0₂₃-ZrAl₃(110)", "about": "Part of a network of reactions for the thermal atomic layer deposition of ZrAl3 on itself. The slab was cut from the crystal at rev-vdW-DF2's lattice (a = 4.007, c = 17.296 Å), and is 8.6 Å thick, with its lowest 57% of atoms held and Al outermost. In rev-vdW-DF2 it had the lowest surface energy of 26 endings of 5 low-index faces that aren't polar, each in its smallest cell, at chemical potentials midway between those of the film's equilibria with its two neighbouring solids. In rev-vdW-DF2's tests of this slab with Cl, CO and an adatom, a finer k-mesh than the energies' moved an energy of adsorption by up to 0.03 eV (1.9%), a wider cell (where the site was the same) by 0.01 eV (0.7%), and more held layers by 0.05 eV (3.6%), where the percentages are of those energies' mean size. The film is taken to be this form of the crystal, though it may grow in another, or be amorphous.", "method": "Plane-wave PAW DFT in our DFT code. rev-vdW-DF2 made the structures and vibrations, from starts that learned potentials proposed, and r²SCAN+rVV10, optB88-vdW and RPBE are single points on those structures. optB88-vdW is close kin to rev-vdW-DF2, so their agreement shows little, and RPBE has no dispersion, so it binds large fragments too weakly. A star marks what is adsorbed. Each fragment is alone in its cell on a clean face, where a film that grows is crowded and rough. Energies are electronic, with no zero-point energy unless they say so. The slab is Al66Zr18, with its lowest 48 atoms held, in a cell of 1.47 nm² by 25 Å, with a dipole correction. Its k-mesh is 2×2 shifted for structures and 3×3 shifted for energies, which are extrapolated from a Gaussian smearing of 0.2 eV. Each energy had a search for lower electronic states. rev-vdW-DF2's also tested for a magnet, and the other methods have spin only where it found one. Wavenumbers are with the slab held still, so by the reduced mass the stretch of a bond to one of its atoms is too low, by up to about half where that atom is much the lighter. Reactants and products are each at their lowest found, and apart, from runs that aren't among those timed here. Free molecules and solids were relaxed in rev-vdW-DF2 too, in cells and meshes of their own, and each method has one cutoff for them and the slab. Atoms count as bonded within 1.22 times the sum of their covalent radii plus 0.1 Å, and hollows of different stacking aren't told apart.", "search": "The learned potential PET-MAD began 18 scans and 40 guesses with the bonds half made, and refined the lowest, which it also tried at 24 other places. Another learned potential climbed from 32 copies of the lowest tops. DFT tried 3 of the lowest paths, and a lower one may exist. Moves between sites and conformers are taken to be faster than the step. One calculator jumped between all these structures, which is the likely cause of any warning on its trajectory's energy.", "known_errors": ["Against 15 barriers of small molecules on Ru, Rh, Ir and NiAl, derived from measurements (three are those of functionals that match molecular beams, one of them RPBE), the mean absolute error was 0.41 eV (46% of the mean size) in rev-vdW-DF2, 0.50 (55%) in r²SCAN+rVV10, 0.35 (39%) in optB88-vdW and 0.16 (18%) in RPBE. On average rev-vdW-DF2 put the 7 from the gas 0.56 eV (77%) too low, the 5 splittings on the surface 0.29 eV (31%) too low and the 3 recombinations 0.28 eV (22%) too high. In rev-vdW-DF2, 29 differences between them of over 0.2 eV (0.87 on average) were 58% off, and 86% had the right sign. So rev-vdW-DF2 missed our pass mark (0.2 eV and 25%, with differences under 50% off and 85% right in sign). RPBE met it. Trends between faces are barely tested. No measured case had a halogen, a precursor or a large ligand, or was on Mo or a silicide.", "In all 26 whole reactions that were checked against tabulated enthalpies (of metal halides, carbonyls and RuO₄), all four methods put the way from the gaseous precursor to the film too far uphill, by a mean 1.6 to 1.9 eV a molecule (47% to 57% of the mean size). Their spread doesn't show this error, and how it's shared among the steps is unknown.", "A random 162 steps were searched again on PET-MAD alone, about three times as hard and from another seed. In rev-vdW-DF2 its top was over 0.1 eV lower (about 14% of a typical barrier) in 24, and that much higher in 11. Only 10 of the lower ones were converged saddles that lead to the products, and those were at most 0.5 eV lower.", "As a test of the program alone, VASP made r²SCAN+rVV10 single points on the same structures for 1099 steps of smaller fragments without spin. Its barriers differed from our DFT code's by a mean 0.004 eV (0.6% of their mean size), and by at most 0.03."], "outcome": "The top is a saddle that was converged on DFT's forces, with a negative curvature along its mode. DFT relaxations from its two sides gave the structures before and after it. Those could stop at 0.05 eV/Å, so either may be a shelf and no true minimum.", "top_above_the_reactants_eV": {"rev-vdW-DF2": 0.51, "r²SCAN+rVV10": 0.6, "optB88-vdW": 0.51, "RPBE": 0.45, "range": "0.15 eV, 29% of their mean size (0.09 eV without RPBE)"}, "top_above_the_free_molecule_eV": {"rev-vdW-DF2": -1.92, "r²SCAN+rVV10": -2.05, "optB88-vdW": -1.93, "RPBE": -1.26, "range": "0.79 eV, 44% of their mean size (0.13 eV without RPBE)", "signs": "agree"}, "reaction_energy_eV": {"rev-vdW-DF2": 0.25, "r²SCAN+rVV10": 0.31, "optB88-vdW": 0.28, "RPBE": 0.22, "range": "0.09 eV, 34% of their mean size (0.06 eV without RPBE)", "signs": "agree"}, "rates": {"about": "By transition-state theory, at kT/h over the highest in free energy of the top and the two sides, with no tunnelling, diffusion or count of equivalent paths. Where two fragments meet, a constant is per site, and is to be multiplied by both coverages. The adsorbate's atoms vibrate harmonically on a rigid slab, with imaginary modes and those under 50 cm⁻¹ raised to that, which understates the entropy of what is loosely bound.", "°C": [200, 300, 400], "forward": {"rev-vdW-DF2_zero_point_change_to_the_top_eV": -0.02, "rev-vdW-DF2_prefactor_over_the_top_at_300_°C_per_s": "1.0e+13", "log10_rate_constant_per_s": {"rev-vdW-DF2": [7.8, 8.7, 9.4], "r²SCAN+rVV10": [6.8, 7.9, 8.7], "optB88-vdW": [7.8, 8.7, 9.4], "RPBE": [8.4, 9.2, 9.8], "range": [1.6, 1.3, 1.1], "range_without_RPBE": [1.0, 0.8, 0.7]}}, "backward": {"rev-vdW-DF2_zero_point_change_to_the_top_eV": -0.01, "rev-vdW-DF2_prefactor_over_the_top_at_300_°C_per_s": "5.1e+12", "log10_rate_constant_per_s": {"rev-vdW-DF2": [10.1, 10.5, 10.9], "r²SCAN+rVV10": [9.6, 10.2, 10.6], "optB88-vdW": [10.3, 10.8, 11.1], "RPBE": [10.3, 10.7, 11.0], "range": [0.7, 0.6, 0.5], "range_without_RPBE": [0.7, 0.6, 0.5]}}, "from_the_gas": {"about": "Of an ideal gas that is trapped at every collision, and then either leaves or takes this step, on 15 sites a nm².", "collisions_per_site_and_s_at_10_Pa": [5800.0, 5300.0, 4900.0], "log10_chance_per_collision": {"rev-vdW-DF2": [0.0, 0.0, 0.0], "r²SCAN+rVV10": [0.0, 0.0, 0.0], "optB88-vdW": [0.0, 0.0, 0.0], "RPBE": [0.0, 0.0, 0.0], "range": [0.0, 0.0, 0.0], "range_without_RPBE": [0.0, 0.0, 0.0]}}}, "in_rev-vdW-DF2": {"apart": {"AlF2I*": "Al to 3 Al and 1 Zr; F to 1 Al (×2)", "AlFI*": "Al to 4 Al and 1 Zr; F to 1 Al", "F*": "F to 2 Al"}, "along_the_path": {"before": {"eV_against_the_top_on_the_structures_mesh": -0.48, "parting_Al1–F3_Å": 1.84, "bonded": "Al to 4 Al and 1 Zr; F to 1 Al (×2)"}, "top": {"eV_against_the_top_on_the_structures_mesh": 0.0, "parting_Al1–F3_Å": 3.14, "bonded": "Al to 4 Al and 1 Zr; F to 1 Al (×2)"}, "after": {"eV_against_the_top_on_the_structures_mesh": -0.25, "parting_Al1–F3_Å": 3.68, "bonded": "Al to 4 Al and 1 Zr; F to 1 Al; F to 2 Al"}}, "at_the_top": {"bonds_to_the_slab_Å": {"Al1–Zr(s)": [2.72], "Al1–Al(s)": [2.81, 2.87, 2.98, 3.1], "F2–Al(s)": [1.93], "F3–Al(s)": [1.73]}, "own_bonds_Å": {"Al1–F2": 1.83, "Al1–I4": 2.53}, "bader_charge_e": -1.59, "bader_charges_e": {"Al1": 0.99, "F2": -0.97, "F3": -0.92, "I4": -0.69}, "work_function_eV": {"clean": 4.21, "with_it": 4.64}, "d_band_centre_of_the_bonded_atoms_when_clean_eV": 1.24, "largest_move_of_a_slab_atom_Å": 0.18, "wavenumbers_cm-1": "70i 17 26 79 102 121 166 188 272 380 489 513", "structure_Å": "Al1 0.00 0.00 1.20; F2 -1.78 0.06 1.64; F3 0.16 -3.11 1.65; I4 1.39 0.36 3.28; Zr(s) 0.27 -0.23 -1.49; Al(s) 2.78 -0.68 0.01; Al(s) 0.83 -2.65 0.12; Al(s) -2.44 0.27 -0.16; Al(s) -0.30 2.40 -0.34"}}, "notes": ["No barrier was sought between the gas and its adsorbed state."], "run_times": ["a search for a fragment's poses with the learned potential PET-MAD (88 atoms): 470 s on 16 vCPUs (AMD EPYC).", "a search for a step's saddles with the learned potential PET-MAD (88 atoms): 462 s on 16 vCPUs (AMD EPYC).", "rev-vdW-DF2 search for a saddle and its ends in our DFT code, with the learned potential PET-MAD choosing the steps, 2 runs (88 atoms): 805 to 820 s each on 16 vCPUs (Intel Xeon).", "rev-vdW-DF2 relaxation of a slab in our DFT code (84 atoms): 34 s on 16 vCPUs (Intel Xeon).", "rev-vdW-DF2 single point on a slab in our DFT code, with a search for lower electronic states, 3 runs (84 to 88 atoms): 63 to 272 s each on 16 vCPUs (AMD EPYC, Intel Xeon).", "r²SCAN+rVV10 single point on a slab in our DFT code, with a search for lower electronic states, 2 runs (84 to 88 atoms): 99 to 197 s each on 16 vCPUs (AMD EPYC).", "optB88-vdW single point on a slab in our DFT code, with a search for lower electronic states, 2 runs (84 to 88 atoms): 43 to 56 s each on 16 vCPUs (AMD EPYC).", "RPBE single point on a slab in our DFT code, with a search for lower electronic states, 2 runs (84 to 88 atoms): 29 to 31 s each on 16 vCPUs (AMD EPYC).", "searches for saddles and their ends with a learned potential, and not DFT (88 atoms): 17 s on one shared H100.", "rev-vdW-DF2 force constants of an adsorbate by finite differences in our DFT code (88 atoms): 269 s on 16 vCPUs (AMD EPYC)."]}